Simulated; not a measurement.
{"formula": "Rb2Te2", "space_group": "Pbam", "property": "orbital make-up of the electronic states", "method": {"name": "r²SCAN+rVV10, with Löwdin's projections of the states", "program": "our DFT code", "known_error": "In our tests on 61 crystals, our DFT code and VASP agreed within 0.05 eV on a centre and 1 point on a share nine times in ten, but another choice of orbitals often changes a share by 10 to 60% of itself, and typically moves a centre by 0.1 eV, or by 0.3 for an early metal's d and 0.7 for a metal's p."}, "notes": ["Our DFT code projects the states on free atoms' orbitals, made orthogonal by Löwdin's method, and our own script averages over energy, so counts and shares are approximate.", "A shell's centre is the mean energy of the middle 80% of its filled states, over all its element's atoms, and its marks are the means around their 10% and 90% points. Its count includes its share of the bonds, so a formally empty shell has one too.", "Energies are from the valence-band top, and states are counted down to −17 eV. A shell may have gaps between its marks, so its centre is a mean and needn't be a level. Weight in a distant band can pull a mark far out, and the centre too.", "The shares of the highest filled and the lowest empty state are means over any states that are degenerate with them. Those within 0.3 eV can differ, since a flatter band nearby can outweigh that state.", "The rest of the states lies in shells that aren't named, such as most elements' outer s, or in no orbital, as between the atoms. Most metals' empty p shells aren't projected on, so their neighbours' counts and shares take in part of that weight.", "These states are calculated without spin–orbit coupling, which would split Rb 4p and Te 5p.", "The remaining notes are on the crystal's structure and ground state.", "Without spin–orbit coupling, a narrow gap in r²SCAN+rVV10 of a compound of Sb, Te, Hg or Tl can be too wide as well as too narrow."], "caution": "The crystal's structure or ground state is in some doubt; see the notes after the results.", "structure": {"cell": {"a": 5.774, "b": 11.036, "c": 4.845}, "sites": [["Rb", "4g", 0.1679, 0.1344, 0], ["Te", "4h", 0.1432, 0.3959, 0.5]], "relaxed_in": "r²SCAN+rVV10", "starting_structure": "a calculated one from the Materials Project"}, "values": {"filled_shells": {"Rb 4p": {"electrons_per_atom": 6.0, "centre_eV": -11.65, "lower_mark_eV": -12.1, "upper_mark_eV": -11.2}, "Te 5s": {"electrons_per_atom": 1.8, "centre_eV": -10.38, "lower_mark_eV": -12.1, "upper_mark_eV": -9.0}, "Te 5p": {"electrons_per_atom": 4.8, "centre_eV": -1.87, "lower_mark_eV": -3.6, "upper_mark_eV": -0.6}}, "shares_within_0.3_eV_of_the_valence_band_top_percent": {"Te 5p": 97, "the rest": 2}, "shares_within_0.3_eV_of_the_conduction_band_bottom_percent": {"Te 5p": 78, "Te 5s": 8, "the rest": 14}, "shares_of_the_highest_filled_state_percent": {"Te 5p": 99, "the rest": 1}, "shares_of_the_lowest_empty_state_percent": {"Te 5p": 71, "Te 5s": 11, "the rest": 18}}, "ground_state": {"method": "r²SCAN+rVV10", "program": "our DFT code", "energy_above_hull_meV_per_atom": 0, "magnetic_order": "none"}, "notes_on_the_results": {"notes": ["The highest energy at which Rb 4p holds most of the states is −11.15 eV, with no empty range between that and the next filled states.", "The remaining notes are on the crystal's structure and ground state.", "Only estimates put some other structures of this formula higher, so one may still be lower. They rest on stored DFT results in our DFT code's r²SCAN, shifted by a fit to the scale of our DFT code's r²SCAN+rVV10. Only the shift depends on structures that a learned potential relaxed."]}, "run_times": {"this_property": ["Our DFT code, r²SCAN+rVV10 single point with density of states (8 atoms, 75 k-points, 600-point k-mesh for the density of states): 19 s on 16 vCPUs (AMD EPYC)."]}}